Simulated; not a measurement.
{"film": "amorphous In–Ga oxide (In:Ga = 1:5)", "defect": "one H in an oxygen vacancy", "method": "Plane-wave PAW DFT in VASP 6.6.1, with the potentials In_d, Ga_d_GW, Zn, O and H, at 450 eV, in a periodic amorphous cell of about 72 metal atoms, made self-consistent at the one k-point (¼, ¼, ¼). Each run begins with a rough one in PBEsol, which in a charged cell gives a BRMIX warning, as it starts from neutral atoms. Every run is a single point at a structure that r²SCAN relaxed in our DFT code, in a cell that a learned potential had quenched. A defect's structure is a minimum from a search about one site. It needn't be the lowest there, nor its charge the stable one. The cell has one defect for about 100 O, and a uniform background cancels any charge. Its O are matched to the perfect film's by the least movement, which also names any vacant site, and a distance from the defect is from the nearest of that site and its H. r²SCAN and LAK are meta-GGAs, and HSE06 is a screened hybrid. A hyperfine coupling, as ESR or ENDOR sees it, is between the cell's one unpaired electron and a nucleus, with the atoms at rest, scalar relativity and no spin–orbit coupling. It has an isotropic (Fermi contact) part and a dipolar one, and its principal values include both. The core's polarisation is included for O, and left out for the metals. The nuclear g-factors are 5.586 for ¹H, −0.758 for ¹⁷O, 1.231 for ¹¹⁵In, 1.344 for ⁶⁹Ga and 0.350 for ⁶⁷Zn, from PySCF's table. An atom's spin is that within its own sphere, so the atoms' spins add up to less than one, and H's small sphere holds only about 37% of a neutral H atom's. The spread is the share of the atoms over which the spin lies, by the participation ratio of their spins' sizes. The pattern's standard deviation is that in field of all the ESR lines together, resolved splittings included, from the couplings of all the cell's In, Ga and H, taken as those isotopes, over all directions, at a g of 2 and in a much greater field. It isn't one line's width, and where one nucleus gives most of it, ESR may see separate lines. In, Ga and Zn count as bonded to O within 2.65, 2.35 and 2.5 Å, and to H within 2.45, 2.2 and 2.25, and H to O within 1.3.", "film's_making": "The film is modelled by 8 cubic, periodic and stoichiometric cells of 180 atoms, with no surface and no hydrogen of their own. A learned potential cooled each from a melt, at 10 K/ps from 1,900 to 700 K, at no pressure. r²SCAN relaxed the cells to zero pressure, though a cube keeps a shear stress of about 1 GPa, and aged them: it put a vacancy (neutral, and +2) or a proton at each O, or a hydride beside each metal atom, relaxed, undid that and relaxed again, and kept any form that was over 0.04 eV lower with no O–O or metal–metal bond. A wider search can still find lower ones. A sputtered or ALD film isn't made so, and its structure may differ.", "known_errors": "Such a form is almost never the stable one, and many sites have none. Of about 2,100, 99% lay over the mean of the two neighbouring charges in HSE06, and a neutral H atom by 1.7 to 3.2 eV. In eight small radicals in r²SCAN, each element's largest principal values were on average within 3% of those of PySCF with all electrons. In another, whose spin lies in a p orbital of O, r²SCAN's isotropic part there was 50% too large, and HSE06's 4%. At a Zn with spin in its d shell, the core's term that is left out can exceed the isotropic coupling. In six defects' cells in r²SCAN, four k-points moved the largest isotropic coupling by at most 3%, though in three the gap closed, so a larger cell, which wasn't tried, might not hold the electron so. LAK's and HSE06's values are at r²SCAN's structure, and would differ at their own. No second code has repeated a film.", "lab_check": "Against the largest principal values at ten nuclei, of interstitial Zn in ZnSe, H in CaF₂, muonium in MgO and the radicals ZnH, GaO and InO, HSE06's median miss was 5%, with eight within 30%, which passes our bars of 15% and three quarters. r²SCAN's was 5%, and LAK's 6%. But the only Ga and In among them, in GaO and InO, were 46 and 68% too small in HSE06, 30 and 44% in r²SCAN, and 10 and 12% in LAK. We found no measured coupling of a vacancy, or in a film.", "series": "Hyperfine couplings: single H atoms in oxygen vacancies in amorphous In–Ga oxide (In:Ga = 1:5)", "cell": {"name": "cell 1, site 151", "atoms_with_no_defect": "In12 Ga60 O108", "side_Å": 12.97, "film's_density_g/cm³": 5.5}, "charge": "0", "hydrogen_is": "H on metal", "metals_about_the_vacant_site_in_the_perfect_film": "Ga3", "atoms_within_4_Å_of_the_defect_or_described_below,_by_their_numbers_in_this_cell,_xyz_in_Å": "the vacant site: -0.02 -0.42 0.60; H 179: 0.00 0.00 0.00; Ga 58: -1.36 -0.54 -0.73; Ga 55: 1.28 0.52 1.21; O 168: 0.87 -1.36 1.79; Ga 71: -0.95 -1.77 2.02; O 79: -1.84 -2.12 0.42; O 176: 0.03 1.50 2.22; O 76: -2.48 0.73 0.26; O 154: -0.48 -1.87 -1.83; O 165: 2.52 0.87 -0.10; O 170: -0.04 2.56 -0.79; O 118: -1.31 0.71 -2.24; Ga 56: -1.76 2.38 -0.27; In 3: 1.20 -3.05 -0.51; Ga 51: 0.15 1.92 -2.46; O 98: -2.00 -0.61 3.04; O 157: 1.35 0.61 -3.02; O 92: 2.16 -1.82 -1.90; Ga 49: 0.78 -1.17 -3.14; Ga 46: -1.19 1.04 3.56; Ga 57: 2.28 -2.74 2.11; O 122: 3.17 0.63 2.29; In 11: 3.21 0.23 -1.96; O 85: -0.93 -3.28 3.13; Ga 38: 5.03 -3.33 0.02; O 141: 0.84 -5.13 -0.88", "about_this_form": ["A wider search in r²SCAN has since found a lower form at this site and charge."], "electrons": "one more than O²⁻, OH⁻, H⁻ and H₂ need", "spin's_spread": {"r²SCAN": 0.029, "LAK": 0.028, "HSE06": 0.024}, "atom_with_the_most_spin_in_its_sphere": {"r²SCAN": "In 3", "LAK": "In 3", "HSE06": "In 3"}, "nuclei,_which_are_any_H_and_the_atoms_with_the_most_spin_or_contact_density": [{"nucleus": "¹H of atom 179", "neighbours_(and_how_many_O_each_metal_has)": "Ga at 1.64 Å (4 O), Ga at 1.83 Å (4 O); nearest O at 2.41 and 2.60 Å", "spin_in_s,_p_and_d": {"r²SCAN": "0.003 0.000 0.000", "LAK": "0.003 0.000 0.000", "HSE06": "0.003 0.000 0.000"}, "isotropic_coupling_MHz": {"r²SCAN": 13.1, "LAK": 11.0, "HSE06": 11.4}, "principal_values_MHz": {"r²SCAN": [11.4, 12.2, 15.8], "LAK": [9.2, 10.0, 13.8], "HSE06": [9.5, 10.3, 14.3]}}, {"nucleus": "¹¹⁵In of atom 3", "neighbours": "O at 2.09, 2.15, 2.33 and 2.44 Å; nearest metal Ga at 2.85 Å", "from_the_defect_Å": 3.11, "in_the_perfect_film": "O at 2.05, 2.05, 2.12, 2.29 and 2.32 Å; nearest metal Ga at 2.93 Å", "moved_from_there_Å": 0.11, "spin_in_s,_p_and_d": {"r²SCAN": "0.199 0.071 0.001", "LAK": "0.210 0.077 -0.003", "HSE06": "0.233 0.070 0.004"}, "isotropic_coupling_MHz": {"r²SCAN": 6465, "LAK": 6592, "HSE06": 6785}, "principal_values_MHz": {"r²SCAN": [6391, 6393, 6611], "LAK": [6509, 6511, 6757], "HSE06": [6705, 6708, 6941]}}, {"nucleus": "¹⁷O of atom 141", "neighbours_(and_how_many_O_each_metal_has)": "Ga at 1.86 Å (4 O), Ga at 1.89 Å (5 O), In at 2.15 Å (4 O)", "from_the_defect_Å": 5.02, "in_the_perfect_film": "Ga at 1.87 Å (4 O), Ga at 1.91 Å (5 O), In at 2.12 Å (5 O)", "moved_from_there_Å": 0.1, "spin_in_s,_p_and_d": {"r²SCAN": "0.010 0.064 0.000", "LAK": "0.010 0.068 0.000", "HSE06": "0.011 0.064 0.000"}, "isotropic_coupling_MHz": {"r²SCAN": -94, "LAK": -93, "HSE06": -95}, "principal_values_MHz": {"r²SCAN": [-81, -81, -119], "LAK": [-81, -81, -118], "HSE06": [-82, -82, -121]}}, {"nucleus": "¹⁷O of atom 168", "neighbours_(and_how_many_O_each_metal_has)": "Ga at 1.88 Å (4 O), Ga at 2.00 Å (4 O), Ga at 2.01 Å (4 O)", "from_the_defect_Å": 1.76, "in_the_perfect_film": "Ga at 1.86 Å (4 O), Ga at 1.92 Å (5 O), In at 2.05 Å (5 O)", "moved_from_there_Å": 1.52, "spin_in_s,_p_and_d": {"r²SCAN": "0.011 0.062 0.000", "LAK": "0.012 0.067 0.000", "HSE06": "0.012 0.060 0.000"}, "isotropic_coupling_MHz": {"r²SCAN": -105, "LAK": -109, "HSE06": -105}, "principal_values_MHz": {"r²SCAN": [-92, -92, -131], "LAK": [-96, -96, -134], "HSE06": [-91, -92, -131]}}, {"nucleus": "⁶⁹Ga of atom 57", "neighbours": "O at 1.82, 1.83, 1.88 and 2.01 Å; nearest metal In at 2.85 Å", "from_the_defect_Å": 3.61, "in_the_perfect_film": "O at 1.81, 1.83, 1.85 and 1.86 Å; nearest metal Ga at 2.84 Å", "moved_from_there_Å": 0.39, "spin_in_s,_p_and_d": {"r²SCAN": "0.009 0.006 0.005", "LAK": "0.007 0.004 0.005", "HSE06": "0.008 0.006 0.005"}, "isotropic_coupling_MHz": {"r²SCAN": 187, "LAK": 156, "HSE06": 162}, "principal_values_MHz": {"r²SCAN": [177, 178, 204], "LAK": [145, 147, 175], "HSE06": [153, 154, 179]}}, {"nucleus": "⁶⁹Ga of atom 38", "neighbours": "O at 1.90, 1.90, 1.97, 1.99 and 2.02 Å; nearest metal Ga at 2.88 Å", "from_the_defect_Å": 5.86, "in_the_perfect_film": "O at 1.89, 1.90, 1.96, 1.97 and 2.05 Å; nearest metal Ga at 2.89 Å", "moved_from_there_Å": 0.1, "spin_in_s,_p_and_d": {"r²SCAN": "0.009 0.007 0.001", "LAK": "0.008 0.007 0.001", "HSE06": "0.008 0.007 0.001"}, "isotropic_coupling_MHz": {"r²SCAN": 171, "LAK": 158, "HSE06": 152}, "principal_values_MHz": {"r²SCAN": [166, 167, 182], "LAK": [152, 152, 168], "HSE06": [147, 147, 163]}}, {"nucleus": "⁶⁹Ga of atom 71", "neighbours": "O at 1.86, 1.87, 1.87 and 1.88 Å; nearest metal Ga at 3.04 Å", "from_the_defect_Å": 2.17, "in_the_perfect_film": "O at 1.91, 1.92, 1.97, 1.97 and 1.98 Å; nearest metal Ga at 2.79 Å", "moved_from_there_Å": 0.24, "spin_in_s,_p_and_d": {"r²SCAN": "0.002 -0.002 0.000", "LAK": "0.001 -0.002 -0.001", "HSE06": "0.001 -0.002 0.000"}, "isotropic_coupling_MHz": {"r²SCAN": 43.0, "LAK": 28.9, "HSE06": 28.1}, "principal_values_MHz": {"r²SCAN": [42.5, 43.1, 43.4], "LAK": [28.1, 29.0, 29.5], "HSE06": [27.6, 28.1, 28.6]}}], "ESR_pattern's_standard_deviation_mT": {"whole": {"r²SCAN": 663.5, "LAK": 676.6, "HSE06": 696.3}, "without_the_nucleus_that_adds_most": {"r²SCAN": 11.7, "LAK": 9.8, "HSE06": 9.7}}, "run_times": ["r²SCAN single point with spin, and hyperfine couplings, in VASP (180 atoms): 1,504 s on 16 vCPUs (Intel Xeon).", "LAK single point with spin, and hyperfine couplings, in VASP (180 atoms): 1,721 s on 16 vCPUs (Intel Xeon).", "HSE06 single point with spin, and hyperfine couplings, in VASP (180 atoms): 4,662 s on 32 vCPUs (AMD EPYC)."]}